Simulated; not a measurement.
{"formula": "CrB2", "space_group": "P6/mmm", "property": "lattice thermal conductivity", "of": {"temperature_K": 600}, "method": {"name": "the phonons' Boltzmann equation with three-phonon, four-phonon and isotope scattering but none by electrons or spins, and wave-like tunnelling between branches, on forces from r²SCAN", "program": "The DFT code, phono3py 4.13 and FourPhonon 1.3, with our own scripts for the force constants", "known_error": "In our test on six metals, against the lattice's part in published calculations that have the electrons' scattering, three came within 15% and three were about 2 to 4 times too high, and four carbides and nitrides that we checked for their high values were 4 to 9 times too high."}, "notes": ["The conductivity is a mean over directions, for the perfect lattice as it is at 0 K, whether or not that survives to this temperature.", "The force constants were fitted to the forces in 78 randomly displaced supercells, without the long-range forces of Born charges, which need a gap.", "In r²SCAN the crystal has no gap, or one of under 0.1 eV. Heat that electrons carry, which is most of a good metal's, is left out, and so is their scattering of phonons. In our test, InAs, InSb and black phosphorus, whose calculated gaps are under 0.1 eV, came within 13% of their measured conductivities. Cu, TiC and θ-TaN came within 15% of the lattice's part in published calculations that have that scattering, but W was 4 times as high. Al was about 2 to 3.5 times as high as published even without it.", "The strongest bonds set the cubic forces' share, which says little of a loosely held atom.", "The carriers' medians are weighted by the heat that each mode carries, and that of the free path needn't be the product of the other two. These medians follow whichever modes still carry the heat, so more scattering can raise them.", "Branches are counted from the lowest at each wavevector.", "The phonons' mesh has 6,137 wavevectors, and a listed mode's share of the heat is that of all its equivalent wavevectors together. The modes nearest Γ also stand for the longer waves that the mesh misses, so their shares, and those of the lowest frequencies, depend on the mesh.", "The grains' walls are taken to scatter every phonon.", "The heat capacity and the diffusivity too are the vibrations' alone.", "The supercells' electrons are smeared by 0.2 eV, which weakens any anomaly that comes from the Fermi surface.", "Wavevectors q are in the reciprocal axes of the conventional cell.", "The remaining notes are on the crystal's structure and ground state.", "A non-collinear magnetic order, of which none was calculated, may be lower.", "r²SCAN can give a metal moments that are too large, or that the real one lacks, and can choose the wrong order."], "caution": "Some of these results are doubtful; see the notes after them.", "structure": {"cell": {"a": 2.964, "c": 3.082}, "sites": [["Cr", "1a", 0, 0, 0], ["B", "2d", "1/3", "2/3", 0.5]], "relaxed_in": "r²SCAN", "starting_structure": "a measured one from the Crystallography Open Database"}, "values": {"conductivity_W_per_m_K": 35, "conductivity_by_axis_W_per_m_K": {"a": 38, "b": 38, "c": 31}, "isotopically_pure_conductivity_W_per_m_K": 38, "conductivity_in_100_nm_grains_W_per_m_K": 19, "lattice_thermal_diffusivity_mm2_per_s": 7.7, "isochoric_heat_capacity_MJ_per_m3_K": 4.58, "heat_carriers": {"median_free_path_nm": 80, "median_speed_km_per_s": 5.8, "median_lifetime_ps": 15, "percent_of_heat_capacity_that_carries_half_the_heat": 0.78}, "frequency_below_which_heat_is_carried_cm-1": {"50%": 142, "90%": 559}, "percent_of_heat_by_frequency_cm-1": {"0 to 100": 20, "100 to 200": 53, "200 to 300": 8, "300 to 400": 0, "400 to 500": 3, "500 to 600": 11, "600 to 700": 2, "over 700": 3}, "percent_of_heat_by_branch": {"1": 16, "2": 28, "3": 37, "4": 1, "5": 2, "6": 6, "7 to 9": 10}, "modes_that_carry_the_most_heat": [{"branch": 3, "at": "q = (1/19, 0, 0)", "equivalent_wavevectors": 6, "frequency_cm-1": 73, "speed_km_per_s": 10, "lifetime_ps": 67, "percent_of_heat": 6.2}, {"branch": 3, "at": "q = (0, 0, 2/17)", "equivalent_wavevectors": 2, "frequency_cm-1": 111, "speed_km_per_s": 8.3, "lifetime_ps": 240, "percent_of_heat": 3.4}, {"branch": 3, "at": "q = (1/19, 1/19, 0)", "equivalent_wavevectors": 6, "frequency_cm-1": 122, "speed_km_per_s": 9.0, "lifetime_ps": 50, "percent_of_heat": 2.8}, {"branch": 3, "at": "q = (1/19, 1/19, 1/17)", "equivalent_wavevectors": 12, "frequency_cm-1": 127, "speed_km_per_s": 8.4, "lifetime_ps": 30, "percent_of_heat": 2.7}, {"branch": 2, "at": "q = (1/19, 1/19, 2/17)", "equivalent_wavevectors": 12, "frequency_cm-1": 108, "speed_km_per_s": 5.6, "lifetime_ps": 75, "percent_of_heat": 2.6}, {"branch": 2, "at": "q = (1/19, 0, 0)", "equivalent_wavevectors": 6, "frequency_cm-1": 48, "speed_km_per_s": 6.9, "lifetime_ps": 59, "percent_of_heat": 2.5}, {"branch": 2, "at": "q = (1/19, 0, 1/17)", "equivalent_wavevectors": 12, "frequency_cm-1": 60, "speed_km_per_s": 6.4, "lifetime_ps": 38, "percent_of_heat": 2.3}, {"branch": 3, "at": "q = (0, 0, 1/17)", "equivalent_wavevectors": 2, "frequency_cm-1": 57, "speed_km_per_s": 8.8, "lifetime_ps": 96, "percent_of_heat": 2.2}], "heat_capacity_weighted_anharmonic_linewidth_percent_of_frequency": 1.4, "cubic_forces_at_classical_thermal_displacements_percent_of_harmonic": 19, "four_phonon_percent_of_heat_carrying_phonons_scattering": 11, "tunnelling_percent_of_conductivity": 0}, "ground_state": {"method": "r²SCAN", "program": "dft", "energy_above_hull_meV_per_atom": 0, "magnetic_order": "antiferromagnetic"}, "notes_on_the_results": {"notes": ["Its phonons live so long that scattering by electrons, which is left out, may well dominate. So the conductivity may be several times too high, and fall too fast with temperature.", "The forces are those of its antiferromagnetic order at 0 K. Its spins then have less symmetry than the crystal, so the fit averages the force constants over their domains, and misses the harmonic forces by 4.5%. Heat that the spins carry is left out, and so is their scattering of phonons.", "The conductivity would be 14% higher without four-phonon scattering, and 3% lower in the relaxation-time approximation.", "Our own correction for the longest sound waves, which phono3py's mesh samples poorly, gives 8% of the conductivity.", "A separate calculation of its harmonic spectrum, by frozen waves, found no imaginary mode at its own wavevectors.", "The remaining notes are on the crystal's structure and ground state.", "In its magnetic order, a distortion strains the crystal by up to 0.5%, which is averaged out in the structure that is given."]}, "run_times": {"this_property": ["Drawing of randomly displaced supercells: 1 s on 4 vCPUs (AMD EPYC).", "r²SCAN single point, 82 runs (spin-polarised): from 14 s (18 atoms, 120 k-points) to 93 s (30 atoms, 90 k-points) on 16 vCPUs, summing to 49 min.", "phono3py and FourPhonon, phonon Boltzmann transport with three-phonon scattering and randomly sampled four-phonon processes, after a fit of force constants to given forces (3 atoms, 6,137 three-phonon q-points): 5.0 min on 16 vCPUs (AMD EPYC).", "Together these used 14 vCPU-hours."]}}